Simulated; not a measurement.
{"formula": "AlMoSbO6", "space_group": "P-31c", "property": "Bader charges", "method": {"name": "r²SCAN, with Bader's analysis of the density", "program": "our DFT code", "known_error": "In our tests on over 100 crystals, our DFT code's and VASP's mean charges of an element differed by 0.01 e in the median, and by about 0.3 e at most, in perchlorates, where our DFT code's match a calculation with all the electrons."}, "notes": ["A Bader charge is not an oxidation state: in a salt it's usually smaller, and in an alloy it also counts how the atoms share the space.", "Our own script averages the atoms' charges, and gives any maximum of the density on a bond between two like atoms of a non-metal or metalloid to those atoms.", "The values leave out spin–orbit coupling.", "The remaining notes are on the crystal's structure and ground state.", "r²SCAN can choose the wrong magnetic order, or give one to a crystal that really has none."], "caution": "The crystal's structure or ground state is in some doubt; see the notes after the results.", "structure": {"cell": {"a": 4.972, "c": 8.845}, "sites": [["Al", "2c", "1/3", "2/3", 0.25], ["Mo", "2b", 0, 0, 0], ["Sb", "2d", "2/3", "1/3", 0.25], ["O", "12i", 0.0131, 0.3458, 0.1324]], "relaxed_in": "r²SCAN", "starting_structure": "a calculated one from the Alexandria database"}, "values": {"mean_charges_e": {"Al": 2.59, "Mo": 2.4, "Sb": 3.04, "O": -1.34}, "mean_basin_volumes_Å3": {"Al": 3.1, "Mo": 10.7, "Sb": 8.9, "O": 12.0}}, "ground_state": {"method": "r²SCAN", "program": "our DFT code", "energy_above_hull_meV_per_atom": 127, "magnetic_order": "antiferromagnetic"}, "notes_on_the_results": {"notes": ["The remaining notes are on the crystal's structure and ground state.", "In rougher runs, whose k-points may differ, another magnetic order lies only 3.1 meV per Mo above the one that is given, and has a gap in r²SCAN that is about 0.3 eV narrower.", "Without a U, the gap in r²SCAN of a compound with moments on an open d shell can be several times too narrow."]}, "run_times": {"this_property": ["Our DFT code, r²SCAN single point with Bader charges (72 atoms, 96 k-points, spin-polarised): 3.9 min on 16 vCPUs (AMD EPYC)."]}}